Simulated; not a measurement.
{"formula": "Rb", "space_group": "Im-3m", "property": "relaxed structure and ground state", "method": {"name": "AM05", "program": "VASP 6.6.1", "in_general": "The crystal is relaxed with density functional theory in VASP, a plane-wave PAW code, using AM05, a GGA functional, with spin. DFT starts from a learned potential's guess (PET-MAD or PET-OMat) where that lies near the starting structure, and from the starting structure too where the guess goes far. A few collinear magnetic orders are tried wherever a moment survives, and the relaxation keeps the starting symmetry unless such an order lowers it. All this is at 0 K, for perfectly ordered crystals, without zero-point energy, spin–orbit coupling, a Hubbard U or long-range dispersion forces. VASP gives the energies, forces and stresses, and our own optimiser moves the atoms and the cell, with the stress corrected for the finite cutoff."}, "structure": {"cell": {"a": 5.675}, "sites": [["Rb", "2a", 0, 0, 0]], "relaxed_in": "AM05", "starting_structure": "a measured one from the Crystallography Open Database", "before_relaxation": {"space_group": "Im-3m", "cell": {"a": 5.609}, "sites": [["Rb", "2a", 0, 0, 0]]}}, "values": {"volume_Å3_per_atom": 91.38, "density_g_per_cm3": 1.55, "formation_energy_eV_per_atom": 0.0, "band_gap_eV": 0.0, "magnetic_order": "none"}, "measured": ["Measured at 77 K: a = 5.609 Å (Kelly and Pearson, Canadian Journal of Physics, 1955; COD 9012877). The relaxed volume is 3.6% larger."], "notes_on_the_results": {"notes": ["Relaxed Rb: space group Im-3m, 1 atom in the primitive cell, 91.38 Å³ per atom, 1.55 g/cm³", "Neighbours: Rb has 8 Rb at 4.91 Å [cube].", "Formation energy: 0.000 eV per atom, from bcc Rb (space group Im-3m).", "Magnetism: no moments survive from a start with parallel spins. The first, coarse run had moments, which died in the relaxation.", "Band gap (AM05): none, so it is a metal. The density of states at the Fermi level, averaged over about 0.1 eV, is 0.91 per eV per atom."]}, "run_times": {"this_calculation": ["VASP, AM05 single point (1 atom, 4×4×4 k-mesh, spin-polarised, light settings): 10 s on 16 vCPUs (AMD EPYC).", "The learned potential PET-OMat, finite-difference Hessian to precondition DFT's relaxation, 3 runs (1 atom): 9 to 11 s each on 4 vCPUs (Intel Xeon), summing to 30 s.", "VASP, AM05 relaxation, 3 runs (1 atom): from 34 s (8×8×8 k-mesh, spin-polarised, 2 steps) to 61 s (11×11×11 k-mesh, 3 steps) on 16 vCPUs, summing to 2.1 min.", "VASP, AM05 single point with band energies (1 atom, 8×8×8 k-mesh, bands at 68 k-points): 22 s on 16 vCPUs (AMD EPYC).", "Together these used 45 vCPU-minutes."]}}